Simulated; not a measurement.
{"step": "IrO(MeCp)* → IrO* + (MeCp)*", "abbreviations": {"MeCp": "methylcyclopentadienyl, C6H7"}, "face": "Ir(111)", "about": "Part of a network of reactions for the thermal atomic layer deposition of Ir on itself. The slab was cut from the crystal at rev-vdW-DF2's lattice (a = 3.859 Å), and is 11.1 Å thick, with its lowest 67% of atoms held. In rev-vdW-DF2's tests of this slab with Cl, CO and an adatom, a finer k-mesh than the energies' moved an energy of adsorption by up to 0.02 eV (1.0%), a wider cell (where the site was the same) by 0.05 eV (2.3%), and more held layers by 0.06 eV (2.9%), where the percentages are of those energies' mean size.", "method": "Plane-wave PAW DFT in our DFT code. rev-vdW-DF2 made the structures and vibrations, from starts that learned potentials proposed, and r²SCAN+rVV10, optB88-vdW and RPBE are single points on those structures. optB88-vdW is close kin to rev-vdW-DF2, so their agreement shows little, and RPBE has no dispersion, so it binds large fragments too weakly. A star marks what is adsorbed. Each fragment is alone in its cell on a clean face, where a film that grows is crowded and rough. Energies are electronic, with no zero-point energy unless they say so. The slab is Ir96, with its lowest 64 atoms held, in a cell of 1.03 nm² by 30 Å, with a dipole correction. Its k-mesh is 2×2 shifted for structures and 3×3 shifted for energies, which are extrapolated from a Gaussian smearing of 0.2 eV. Each energy had a search for lower electronic states. rev-vdW-DF2's also tested for a magnet, and the other methods have spin only where it found one. Wavenumbers are with the slab held still, so by the reduced mass the stretch of a bond to one of its atoms is too low, by up to about half where that atom is much the lighter. Reactants and products are each at their lowest found, and apart, from runs that aren't among those timed here. Atoms count as bonded within 1.22 times the sum of their covalent radii plus 0.1 Å, and hollows of different stacking aren't told apart.", "search": "The learned potential PET-MAD began 32 scans, and refined the lowest, which it also tried at 24 other places. Another learned potential climbed from 32 copies of the lowest tops. DFT tried 1 of the lowest paths, and a lower one may exist. Moves between sites and conformers are taken to be faster than the step. One calculator jumped between all these structures, which is the likely cause of any warning on its trajectory's energy.", "known_errors": ["Against 15 barriers of small molecules on Ru, Rh, Ir and NiAl, derived from measurements (three are those of functionals that match molecular beams, one of them RPBE), the mean absolute error was 0.41 eV (46% of the mean size) in rev-vdW-DF2, 0.50 (55%) in r²SCAN+rVV10, 0.35 (39%) in optB88-vdW and 0.16 (18%) in RPBE. On average rev-vdW-DF2 put the 7 from the gas 0.56 eV (77%) too low, the 5 splittings on the surface 0.29 eV (31%) too low and the 3 recombinations 0.28 eV (22%) too high. In rev-vdW-DF2, 29 differences between them of over 0.2 eV (0.87 on average) were 58% off, and 86% had the right sign. So rev-vdW-DF2 missed our pass mark (0.2 eV and 25%, with differences under 50% off and 85% right in sign). RPBE met it. Trends between faces are barely tested. No measured case had a halogen, a precursor or a large ligand, or was on Mo or a silicide.", "In all 26 whole reactions that were checked against tabulated enthalpies (of metal halides, carbonyls and RuO₄), all four methods put the way from the gaseous precursor to the film too far uphill, by a mean 1.6 to 1.9 eV a molecule (47% to 57% of the mean size). Their spread doesn't show this error, and how it's shared among the steps is unknown.", "A random 162 steps were searched again on PET-MAD alone, about three times as hard and from another seed. In rev-vdW-DF2 its top was over 0.1 eV lower (about 14% of a typical barrier) in 24, and that much higher in 11. Only 10 of the lower ones were converged saddles that lead to the products, and those were at most 0.5 eV lower.", "As a test of the program alone, VASP made r²SCAN+rVV10 single points on the same structures for 1099 steps of smaller fragments without spin. Its barriers differed from our DFT code's by a mean 0.004 eV (0.6% of their mean size), and by at most 0.03."], "outcome": "On the lowest proposed path DFT couldn't converge this step's saddle, so the barrier is only an estimate, which may be too high or too low. The top is no stationary point: DFT relaxed it with its reacting coordinates held where PET-MAD's path was highest, and with springs on any other bond within the adsorbate that was about to part. Its distances from the slab were held too, as a first relaxation slid away from that point or was otherwise unsound. ", "reaction_energy_eV": {"rev-vdW-DF2": -0.58, "r²SCAN+rVV10": -0.64, "optB88-vdW": -0.56, "RPBE": -0.63, "range": "0.08 eV, 13% of their mean size (0.08 eV without RPBE)", "signs": "agree"}, "in_rev-vdW-DF2": {"apart": {"IrO(MeCp)*": "Ir to 3 Ir; C to 1 Ir (×4)", "IrO*": "Ir to 3 Ir", "(MeCp)*": "C to 1 Ir (×5)"}, "at_the_top": {"bonds_to_the_slab_Å": {"Ir1–Ir(s)": [2.48, 2.5, 2.78], "O15–Ir(s)": [2.0]}, "own_bonds_Å": {"C2–C6": 1.49, "C6–C7": 1.4, "C7–C9": 1.43, "Ir1–C11": 2.12, "C9–C11": 1.45, "Ir1–C13": 2.17, "C6–C13": 1.45, "C11–C13": 1.45, "Ir1–O15": 1.88}, "bader_charge_e": -0.15, "bader_charges_e": {"Ir1": 0.57, "C2": 0.04, "C6": -0.01, "C7": -0.02, "C9": -0.11, "C11": -0.12, "C13": -0.13, "O15": -0.73}, "work_function_eV": {"clean": 5.75, "with_it": 4.54}, "d_band_centre_of_the_bonded_atoms_when_clean_eV": -2.13, "largest_move_of_a_slab_atom_Å": 0.17, "wavenumbers_cm-1": "52i 44 51 81 82 87 113 129 157 176 312 328 387 413 578 594 611 622 714 784 810 817 858 906 959 992 1000 1012 1031 1193 1216 1295 1311 1355 1366 1424 1432 1476 2938 2983 3030 3051 3107 3109 3119"}}, "notes_on_the_results": {"doubts": ["IrO(MeCp)* has a ring that lies on the slab, and holds its Ir by only one carbon, so it's well on the way to splitting."]}, "run_times": ["a search for a fragment's poses with the learned potential PET-MAD (111 atoms): 353 s on 16 vCPUs (AMD EPYC).", "a search for a step's saddles with the learned potential PET-MAD (111 atoms): 2,391 s on 16 vCPUs (AMD EPYC).", "rev-vdW-DF2 search for a saddle and its ends in our DFT code, with the learned potential PET-MAD choosing the steps (111 atoms): 8,484 s on 16 vCPUs (AMD EPYC).", "rev-vdW-DF2 relaxation of a slab in our DFT code (96 atoms): 58 s on 16 vCPUs (AMD EPYC).", "rev-vdW-DF2 single point on a slab in our DFT code, with a search for lower electronic states, 3 runs (96 to 111 atoms): 37 to 833 s each on 16 vCPUs (AMD EPYC).", "r²SCAN+rVV10 single point on a slab in our DFT code, with a search for lower electronic states, 2 runs (96 to 111 atoms): 276 to 436 s each on 16 vCPUs (AMD EPYC).", "optB88-vdW single point on a slab in our DFT code, with a search for lower electronic states, 2 runs (96 to 111 atoms): 70 to 121 s each on 16 vCPUs (AMD EPYC).", "RPBE single point on a slab in our DFT code, with a search for lower electronic states, 2 runs (96 to 111 atoms): 52 to 113 s each on 16 vCPUs (AMD EPYC).", "searches for saddles and their ends with a learned potential, and not DFT (111 atoms): 28 s on one shared H100.", "rev-vdW-DF2 relaxation of a held top in our DFT code, with the learned potential PET-MAD choosing the steps (111 atoms): 154 s on 16 vCPUs (AMD EPYC).", "rev-vdW-DF2 force constants of an adsorbate by finite differences in our DFT code, 3 runs (111 atoms): 976 to 1,319 s each on 16 vCPUs (AMD EPYC)."]}